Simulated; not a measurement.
{"formula": "(UO2)2(C2O4)(OH)2·2H2O", "space_group": "P-1", "property": "phonon spectrum", "method": {"name": "harmonic phonons by finite displacements in r²SCAN+rVV10", "program": "The DFT code for the forces and phonopy 4.13 for the interpolation, with our own scripts for the force constants and sums", "known_error": "In our tests of r²SCAN on insulators without moments, the highest optical frequency at Γ, without any longitudinal shift, was typically 1.3% from the measured one (91 crystals) and the entropy at 298 K 1.2% (62), with nine in ten within about 6 and 4%, but one soft polar mode was 30% too low."}, "notes": ["The force constants are from frozen waves at 8 distinct wavevectors, on a superlattice that is at least 10 Å across.", "The LO–TO splitting is from Born charges and ε∞ found by perturbation theory with r²SCAN.", "The optical frequencies at Γ are without the shift of the longitudinal modes.", "The sums over the modes are given whether or not the crystal survives to each temperature, and leave out anharmonicity and thermal expansion.", "An instability between the calculated wavevectors could be missed, as could a weak one to a uniform strain.", "The Debye temperature is that of a Debye spectrum with the same mean frequency, and can lie far from the usual one, which rests on the sound waves.", "Wavevectors q are in the reciprocal axes of the conventional cell.", "The vibrations are calculated without spin–orbit coupling, which can shift them with such heavy atoms.", "The remaining notes are on the crystal's structure and ground state.", "Where empty 5f levels set the gap, that in r²SCAN+rVV10 can be far narrower than a hybrid functional's, and we haven't tested it against measurement.", "With spin–orbit coupling a gap in r²SCAN+rVV10 is usually too narrow, so it needn't be nearer the real one than the gap without."], "caution": "Some of these results are doubtful; see the notes after them.", "values": {"has_imaginary_modes": false, "highest_frequency_cm-1": 3561, "optical_frequencies_at_gamma_cm-1": [66, 72, 104, 117, 118, 122, 131, 141, 142, 146, 156, 174, 175, 202, 214, 225, 233, 235, 243, 246, 249, 252, 267, 285, 331, 353, 364, 403, 415, 436, 442, 494, 508, 599, 607, 631, 667, 704, 781, 792, 797, 824, 828, 845, 856, 861, 880, 883, 915, 933, 935, 1344, 1480, 1615, 1615, 1629, 1645, 3101, 3107, 3378, 3379, 3535, 3537], "highest_longitudinal_frequency_at_gamma_cm-1": 3561, "frequencies_at_zone_boundary_cm-1": {"q = (0, 1/2, 0)": [24, 37, 58, 66, 83, 96, 107, 114, 115, 131, 136, 142, 152, 152, 168, 190, 202, 215, 231, 235, 239, 247, 249, 252, 256, 274, 288, 338, 355, 370, 404, 414, 438, 451, 496, 503, 600, 614, 627, 681, 701, 782, 792, 804, 815, 838, 842, 853, 862, 880, 884, 919, 930, 943, 1352, 1480, 1616, 1619, 1625, 1650, 3100, 3153, 3373, 3402, 3535, 3538], "q = (0, 0, 1/2)": [33, 43, 46, 47, 96, 98, 100, 120, 123, 127, 141, 143, 150, 156, 169, 186, 208, 211, 218, 234, 236, 246, 251, 258, 265, 270, 290, 335, 356, 385, 408, 419, 430, 449, 497, 508, 599, 614, 630, 685, 690, 792, 794, 798, 824, 839, 841, 858, 860, 879, 890, 930, 933, 945, 1344, 1480, 1614, 1618, 1628, 1683, 3099, 3125, 3378, 3397, 3537, 3537], "q = (1/2, 0, 0)": [35, 64, 65, 74, 97, 98, 102, 116, 126, 126, 135, 142, 148, 168, 182, 188, 194, 208, 222, 233, 234, 241, 243, 253, 260, 263, 298, 333, 356, 364, 398, 407, 431, 462, 498, 502, 599, 614, 620, 678, 696, 781, 787, 802, 833, 843, 848, 856, 858, 874, 887, 932, 937, 948, 1346, 1480, 1615, 1620, 1626, 1679, 3100, 3105, 3376, 3397, 3541, 3559], "q = (1/2, 0, 1/2)": [40, 51, 58, 70, 79, 96, 110, 121, 124, 128, 136, 148, 152, 174, 179, 182, 194, 210, 213, 235, 236, 237, 249, 253, 258, 264, 283, 331, 353, 361, 403, 409, 447, 450, 496, 501, 600, 613, 627, 680, 689, 776, 800, 803, 821, 844, 845, 860, 864, 876, 887, 934, 935, 944, 1345, 1480, 1616, 1619, 1626, 1667, 3097, 3110, 3371, 3404, 3541, 3561], "q = (1/2, 1/2, 1/2)": [43, 53, 65, 78, 83, 96, 97, 115, 118, 126, 135, 142, 145, 162, 185, 202, 202, 212, 213, 235, 239, 243, 252, 255, 255, 268, 286, 337, 353, 365, 405, 405, 440, 448, 495, 504, 598, 605, 627, 678, 694, 785, 793, 800, 827, 835, 849, 854, 864, 879, 889, 926, 935, 950, 1347, 1480, 1614, 1619, 1633, 1648, 3096, 3136, 3377, 3384, 3538, 3556], "q = (1/2, 1/2, 0)": [46, 56, 73, 77, 91, 96, 105, 107, 126, 127, 136, 139, 148, 158, 174, 199, 202, 216, 224, 234, 238, 245, 246, 249, 253, 268, 304, 339, 361, 374, 383, 408, 440, 445, 496, 506, 599, 602, 626, 678, 696, 777, 799, 804, 823, 841, 850, 853, 855, 876, 890, 932, 934, 951, 1347, 1480, 1616, 1618, 1633, 1650, 3103, 3126, 3379, 3382, 3538, 3555], "q = (0, 1/2, 1/2)": [47, 50, 56, 63, 92, 95, 102, 102, 113, 129, 137, 142, 154, 162, 170, 187, 199, 224, 230, 235, 236, 252, 256, 257, 258, 270, 297, 339, 362, 364, 385, 419, 442, 449, 496, 504, 600, 618, 627, 686, 687, 790, 794, 799, 826, 830, 841, 848, 860, 881, 887, 928, 936, 941, 1351, 1480, 1618, 1618, 1624, 1666, 3094, 3153, 3371, 3397, 3535, 3539]}, "dispersion_cm-1": {"(ζ, 0, 0)": {"ζ = 0": [0, 0, 0, 66, 72, 105, 117, 119, 122, 131, 141, 142, 147, 156, 174, 176, 202, 216, 225, 235, 237, 243, 249, 252, 259, 285, 288, 331, 354, 368, 403, 415, 436, 442, 508, 508, 599, 613, 631, 673, 704, 782, 792, 797, 827, 828, 845, 857, 861, 880, 888, 933, 935, 955, 1347, 1480, 1615, 1616, 1629, 1683, 3101, 3109, 3378, 3395, 3537, 3557], "ζ = 1/4*": [24, 42, 52, 70, 75, 106, 108, 119, 122, 131, 138, 145, 153, 157, 173, 179, 202, 216, 221, 230, 239, 242, 246, 254, 260, 268, 296, 332, 354, 366, 400, 411, 434, 453, 502, 506, 599, 613, 626, 675, 700, 781, 791, 800, 824, 841, 845, 858, 860, 878, 887, 932, 936, 951, 1347, 1480, 1614, 1618, 1627, 1681, 3099, 3108, 3377, 3396, 3539, 3558], "ζ = 1/2": [35, 64, 65, 74, 97, 98, 102, 116, 126, 126, 135, 142, 148, 168, 182, 188, 194, 208, 222, 233, 234, 241, 243, 253, 260, 263, 298, 333, 356, 364, 398, 407, 431, 462, 498, 502, 599, 614, 620, 678, 696, 781, 787, 802, 833, 843, 848, 856, 858, 874, 887, 932, 937, 948, 1346, 1480, 1615, 1620, 1626, 1679, 3100, 3105, 3376, 3397, 3541, 3559]}, "(0, ζ, 0)": {"ζ = 0": [0, 0, 0, 66, 72, 105, 117, 119, 122, 131, 141, 142, 156, 157, 174, 175, 202, 215, 225, 233, 235, 243, 247, 249, 252, 285, 297, 331, 361, 369, 403, 421, 438, 442, 496, 508, 599, 608, 631, 678, 704, 784, 793, 797, 828, 830, 845, 859, 861, 880, 885, 918, 933, 935, 1351, 1480, 1615, 1615, 1629, 1654, 3101, 3148, 3378, 3401, 3537, 3537], "ζ = 1/4*": [16, 23, 42, 68, 76, 102, 109, 115, 121, 133, 136, 143, 153, 155, 171, 184, 203, 215, 229, 233, 238, 245, 247, 250, 254, 278, 294, 334, 358, 369, 404, 420, 437, 446, 496, 506, 600, 611, 629, 680, 703, 783, 792, 800, 821, 835, 844, 856, 861, 880, 884, 918, 932, 939, 1351, 1480, 1615, 1617, 1627, 1652, 3100, 3151, 3376, 3402, 3536, 3538], "ζ = 1/2": [24, 37, 58, 66, 83, 96, 107, 114, 115, 131, 136, 142, 152, 152, 168, 190, 202, 215, 231, 235, 239, 247, 249, 252, 256, 274, 288, 338, 355, 370, 404, 414, 438, 451, 496, 503, 600, 614, 627, 681, 701, 782, 792, 804, 815, 838, 842, 853, 862, 880, 884, 919, 930, 943, 1352, 1480, 1616, 1619, 1625, 1650, 3100, 3153, 3373, 3402, 3535, 3538]}, "(0, 0, ζ)": {"ζ = 0": [0, 0, 0, 66, 72, 104, 117, 120, 122, 131, 141, 143, 150, 156, 174, 175, 202, 215, 226, 235, 235, 243, 249, 252, 264, 285, 292, 331, 356, 385, 403, 422, 439, 442, 497, 508, 599, 615, 631, 671, 704, 782, 797, 808, 825, 828, 845, 856, 861, 880, 889, 933, 935, 942, 1344, 1480, 1615, 1617, 1629, 1682, 3101, 3122, 3378, 3397, 3537, 3537], "ζ = 1/4*": [19, 24, 43, 61, 72, 101, 115, 119, 122, 129, 139, 146, 149, 156, 170, 181, 205, 212, 222, 234, 237, 243, 251, 253, 264, 278, 292, 333, 356, 385, 405, 421, 433, 447, 497, 508, 599, 614, 631, 676, 699, 785, 797, 803, 825, 833, 844, 857, 860, 880, 890, 932, 933, 944, 1344, 1480, 1614, 1618, 1628, 1682, 3100, 3124, 3378, 3397, 3537, 3537], "ζ = 1/2": [33, 43, 46, 47, 96, 98, 100, 120, 123, 127, 141, 143, 150, 156, 169, 186, 208, 211, 218, 234, 236, 246, 251, 258, 265, 270, 290, 335, 356, 385, 408, 419, 430, 449, 497, 508, 599, 614, 630, 685, 690, 792, 794, 798, 824, 839, 841, 858, 860, 879, 890, 930, 933, 945, 1344, 1480, 1614, 1618, 1628, 1683, 3099, 3125, 3378, 3397, 3537, 3537]}}, "density_of_states": {"bin_width_cm-1": 200, "percent_of_modes": [25, 22, 9, 10, 16, 0, 2, 2, 6, 0, 0, 0, 0, 0, 0, 3, 3, 3]}, "mean_frequency_cm-1": 789, "mean_frequency_by_element_cm-1": {"U": 142, "H": 1635, "C": 977, "O": 442}, "debye_temperature_of_the_mean_frequency_K": 1514, "widest_gap_cm-1": 1373, "branch_groups": [{"branches": 27, "range_cm-1": [0, 315], "kinetic_energy_percent": {"O": 73, "U": 20}}, {"branches": 1, "range_cm-1": [331, 339], "kinetic_energy_percent": {"O": 93}}, {"branches": 6, "range_cm-1": [353, 462], "kinetic_energy_percent": {"O": 89}}, {"branches": 2, "range_cm-1": [493, 510], "kinetic_energy_percent": {"O": 61, "C": 37}}, {"branches": 3, "range_cm-1": [597, 634], "kinetic_energy_percent": {"H": 61, "O": 33}}, {"branches": 2, "range_cm-1": [667, 704], "kinetic_energy_percent": {"H": 88, "O": 11}}, {"branches": 3, "range_cm-1": [776, 808], "kinetic_energy_percent": {"H": 66, "O": 26}}, {"branches": 5, "range_cm-1": [815, 865], "kinetic_energy_percent": {"O": 46, "H": 36, "C": 18}}, {"branches": 2, "range_cm-1": [874, 903], "kinetic_energy_percent": {"H": 86, "O": 13}}, {"branches": 3, "range_cm-1": [915, 986], "kinetic_energy_percent": {"O": 75}}, {"branches": 1, "range_cm-1": [1344, 1352], "kinetic_energy_percent": {"O": 55, "C": 45}}, {"branches": 1, "range_cm-1": [1480, 1481], "kinetic_energy_percent": {"C": 69, "O": 31}}, {"branches": 3, "range_cm-1": [1613, 1633], "kinetic_energy_percent": {"H": 62, "C": 25, "O": 12}}, {"branches": 1, "range_cm-1": [1645, 1720], "kinetic_energy_percent": {"C": 68, "O": 30}}, {"branches": 2, "range_cm-1": [3093, 3174], "kinetic_energy_percent": {"H": 94}}, {"branches": 2, "range_cm-1": [3371, 3424], "kinetic_energy_percent": {"H": 94}}, {"branches": 2, "range_cm-1": [3534, 3561], "kinetic_energy_percent": {"H": 94}}], "zero_point_energy_meV_per_atom": 146.7, "vibrational_free_energy_meV_per_atom": {"50 K": 146, "100 K": 145, "200 K": 136, "298 K": 122, "600 K": 50, "1000 K": -90}, "vibrational_entropy_J_per_K_mol_atoms": {"50 K": 1.8, "100 K": 5.1, "200 K": 11.4, "298 K": 16.5, "600 K": 28.3, "1000 K": 38.7}, "isochoric_heat_capacity_J_per_K_mol_atoms": {"50 K": 3.1, "100 K": 6.8, "200 K": 11.4, "298 K": 14.4, "600 K": 19.1, "1000 K": 21.5}, "isochoric_specific_heat_at_298_K_J_per_g_K": 0.454, "mean_on_site_force_constant_N_per_m": {"U": 776, "H": 244, "C": 888, "O": 378}, "rms_displacement_along_one_axis_at_298_K_Å": null, "rms_displacement_along_one_axis_at_0_K_Å": null, "rms_displacement_by_axis_at_298_K_Å": null}, "structure": {"cell": {"a": 5.465, "b": 6.027, "c": 7.703, "alpha": 85.43, "beta": 90.59, "gamma": 83.55}, "sites": [["U", "2i", 0.1363, 0.1539, 0.297], ["H", "2i", 0.0304, 0.647, 0.3149], ["H", "2i", 0.1453, 0.3984, 0.8478], ["H", "2i", 0.2955, 0.7498, 0.4993], ["C", "2i", 0.476, 0.1156, 0.9511], ["O", "2i", 0.0221, 0.467, 0.7601], ["O", "2i", 0.1151, 0.9165, 0.8276], ["O", "2i", 0.1251, 0.8038, 0.4651], ["O", "2i", 0.3282, 0.2576, 0.0205], ["O", "2i", 0.3797, 0.2402, 0.4232], ["O", "2i", 0.4165, 0.854, 0.189]], "relaxed_in": "r²SCAN+rVV10", "starting_structure": "a measured one from the Crystallography Open Database"}, "ground_state": {"method": "r²SCAN+rVV10", "program": "dft", "energy_above_hull_meV_per_atom": 43, "magnetic_order": "none"}, "notes_on_the_results": {"notes": ["No mode is imaginary at the wavevectors that were calculated. Between them the interpolation dips to 10i cm⁻¹ in a few modes, which is probably its own error. Calculated directly at q = (1/8, 0, −1/4), where it gave 10i, the lowest mode is 20 cm⁻¹.", "The zone's boundary is listed only where a wave doubles the cell. The softest mode there has 72% of its kinetic energy on U and 24% on O.", "The displacements are unsettled and may be far off, and the sums at 50 to 200 K are less sure than the rest, since they rest on the longest waves, which the interpolation makes too soft.", "The dispersion's lines are in the reciprocal axes of the conventional cell, and run from Γ up to the wave that doubles the primitive cell. A point with * is interpolated, which is least sure for the lowest branches, and can make a real mode imaginary. At ζ = 0 the longitudinal modes have their shift for that direction. Here the interpolation may well make the lowest modes too soft."]}, "run_times": {"this_property": ["r²SCAN+rVV10 single point, 332 runs: from 10 s (22 atoms, 96 k-points) to 4.1 min (176 atoms, 12 k-points) on 16 vCPUs, summing to 4.1 h.", "r²SCAN DFPT permittivity and Born charges with their ground state (22 atoms, 60 k-points, 96-point k-mesh for the field's response in a reduced basis, 192-point k-mesh for the sum of the electric susceptibility): 5.3 min on 16 vCPUs (Intel Xeon).", "phonopy, phonon spectrum and thermal properties from given force constants (22 atoms): 11 s on 4 vCPUs (AMD EPYC).", "phonopy, phonon density of states from given force constants (22 atoms): 15 s on 4 vCPUs (Intel Xeon).", "phonopy, phonon dispersion from given force constants (22 atoms): 3 s on 4 vCPUs (Intel Xeon).", "Together these used 67 vCPU-hours."]}}